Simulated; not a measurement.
{"formula": "Sn4AsSe7", "space_group": "Cm", "property": "plasma frequency and Fermi velocity", "method": {"name": "r²SCAN+rVV10", "program": "The DFT code and BoltzTraP2 26.3.1", "known_error": "In our tests on 28 metals, its plasma frequencies missed the measured ones by 13% in the median and were mostly too high, most of all in the magnets Fe and FeSn, at 1.7 and 2.6 times the measured."}, "notes": ["BoltzTraP2 interpolated the bands from 514 irreducible k-points. The sums over the Fermi surface are at 300 K, without spin–orbit coupling. The plasma frequency is Drude's, unscreened. All electrons are taken to have one mean free path λ, which isn't calculated. Correlations that make electrons heavier are left out."], "values": {"plasma_frequency_eV": 1.87, "rms_fermi_velocity_1e5_m_per_s": 3.23, "resistivity_times_mean_free_path_1e-16_ohm_m2": 50.0, "lowest_plasma_frequency_eV": 1.02, "highest_plasma_frequency_eV": 2.3, "resistivity_times_mean_free_path_along_best_axis_1e-16_ohm_m2": 36.0, "resistivity_times_mean_free_path_along_worst_axis_1e-16_ohm_m2": 133}, "structure": {"cell": {"a": 13.016, "b": 3.99, "c": 12.461, "beta": 104.36}, "sites": [["Sn", "2a", 0, 0, 0], ["Sn", "2a", 0.1032, 0, 0.4467], ["Sn", "2a", 0.3442, 0, 0.2023], ["Sn", "2a", 0.6662, 0, 0.827], ["As", "2a", 0.846, 0, 0.5632], ["Se", "2a", 0.0123, 0, 0.7909], ["Se", "2a", 0.2574, 0, 0.6443], ["Se", "2a", 0.3504, 0, 0.9737], ["Se", "2a", 0.4747, 0, 0.4902], ["Se", "2a", 0.6496, 0, 0.0472], ["Se", "2a", 0.726, 0, 0.3792], ["Se", "2a", 0.9966, 0, 0.2193]], "relaxed_in": "r²SCAN+rVV10", "starting_structure": "a calculated one from the Alexandria database"}, "ground_state": {"method": "r²SCAN+rVV10", "program": "dft", "energy_above_hull_meV_per_atom": 62, "magnetic_order": "none"}, "notes_on_the_results": {"notes": ["The plasma frequency is 2.30 eV along b, 2.04 at 3° from a and 1.02 at 3° from the normal to the ab plane, with a root mean square of 1.87. On their own k-mesh, these sums have 0.33 states per eV and atom at the Fermi level.", "The resistivity times λ is 36.0 × 10⁻¹⁶ Ω m² at 5° from a, 40.5 along b and 133 at 5° from the normal to the ab plane, with a harmonic mean of 50.0."]}, "run_times": {"this_property": ["r²SCAN+rVV10 single point with band energies, 5 runs (12 atoms, 150 k-points): from 18 s (bands at 69 k-points) to 67 s (bands at 514 k-points) on 16 vCPUs (AMD EPYC), summing to 3.9 min.", "BoltzTraP2, band interpolation and Boltzmann transport, 3 runs (12 atoms): from 2 s (2 bands, 69 irreducible k-points) to 3 s (3 bands, 514 irreducible k-points) on 4 vCPUs (AMD EPYC), summing to 7 s.", "Together these used 63 vCPU-minutes."]}}